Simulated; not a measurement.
{"material": "amorphous Ga₀.₅Si₀.₅O₁.₂₇N₀.₃₂ on 4H-SiC", "family": "amorphous insulators on GaN and silicon carbide", "design": {"channel": "4H-SiC", "host": "Si", "guest": "Ga", "share": 0.5, "nitrogen": 0.2}, "what": "one periodic stack of amorphous Ga₀.₅Si₀.₅O₁.₂₇N₀.₃₂ and 4H-SiC(0001), with two interfaces", "formula": "Ga22C120H24N16O65Si142", "method": "Quenched from the melt with the learned potential PET-MAD, and partly relaxed in r²SCAN with the channel's inner planes held. The barriers use this stack's line-up, HSE06 edges for the channel, and dielectric-dependent PBE0 edges for the vibrating glass. The channel is two mirrored halves, whose backs are capped with hydrogen and face each other across a gap.", "check_against_measurements": {"summary": "Barriers for holes were compared with 18 photoemission values from three groups, mostly of simple oxides on GaN. A change of insulator within one group's values was 0.63 eV off, against 1.03 eV for predicting no change, but among the metal oxides alone it was hardly better than predicting no change. Barriers for electrons failed the same check (1.6 eV off, no better than no change), and oxynitrides, the interface's own dipole and the other properties are unchecked.", "properties": {"barrier for holes": {"bar": "missed, with an error in a change of 0.63 eV, where 0.5 was allowed and predicting no change gives 1.03", "least_change_taken_as_resolved": "0.65 eV"}}, "failed": {"barrier for electrons": "an error in a change of 1.63 eV, against a bar of 0.50 and 1.60 for predicting no change"}}, "known_limit": "Against 12 measured cases on GaN and SiC, ten of this method's conduction edges were within about 0.8 eV, as often high as low. MgO's was about 3 eV too low, and that of an oxide of Al and Ti 1.5 eV too high. So a change in the barrier for electrons between insulators was no better than predicting none.", "caveats": ["By our own rule, a cell is partly crystallised if its cations' strongest Bragg peak is over half a perfect crystal's. Glassy ones have 0.15 to 0.4 of it, and some lie between.", "The hybrid's gaps of these glasses can miss those of real films by about 2 eV either way. Silica's is 9.9 eV against a measured 8.9 (Afanas'ev and Stesmans, 2000), and MgO's barriers on GaN are 2.3 eV for holes and 0.1 for electrons, against a measured 1.2 and 2.8 (Supardan and colleagues, 2019)."], "against_photoemission": "This very pair wasn't compared. In the check's SiO₂ on 4H-SiC, the insulator's conduction edge over the channel's valence edge is 0.13 eV above one group's measured value, and the barrier for holes is 0.88 eV above one group's measured value. Nitrogen moves the valence edge, and this design may miss by another amount.", "quench_ps": 13.8, "partly_crystallised": false, "strongest_bragg_peak_of_the_cations": 0.277, "barriers_ev": {"electrons": 0.56, "holes": 1.783}, "r2scan_gap_at_one_k_point_ev": 2.813, "largest_force_left_ev_angstrom": 0.079, "structure_from_learned_potential": {"lattice_angstrom": [[9.228, 5.328, 0.0], [-9.228, 5.328, 0.0], [0.0, 0.0, 46.376]], "sites_fractional": [["Si", 0.993, 0.498, 0.592], ["Si", 0.1674, 0.8397, 0.5918], ["Si", 0.9968, 0.0032, 0.5896], ["Si", 0.1645, 0.3385, 0.5913], ["Si", 0.3382, 0.6726, 0.5905], ["Si", 0.3314, 0.168, 0.5914], ["Si", 0.495, 0.5006, 0.5917], ["Si", 0.6677, 0.8402, 0.591], ["Si", 0.4984, 0.0028, 0.5896], ["Si", 0.6671, 0.3388, 0.5918], ["Si", 0.8311, 0.6704, 0.5915], ["Si", 0.8338, 0.1692, 0.5889], ["C", 0.1661, 0.6684, 0.5799], ["C", 0.3325, 0.0033, 0.5769], ["C", 0.1656, 0.1702, 0.578], ["C", 0.3326, 0.5039, 0.5775], ["C", 0.5005, 0.8365, 0.5765], ["C", 0.4984, 0.3358, 0.578], ["C", 0.6627, 0.6687, 0.5786], ["C", 0.8321, 0.0012, 0.5758], ["C", 0.6661, 0.1706, 0.5775], ["C", 0.8323, 0.5044, 0.5773], ["C", 0.9993, 0.8363, 0.5776], ["C", 0.9994, 0.3368, 0.5768], ["Si", 0.1664, 0.6667, 0.5375], ["Si", 0.333, 0.0007, 0.5365], ["Si", 0.1665, 0.1673, 0.5369], ["Si", 0.3334, 0.5008, 0.5366], ["Si", 0.5002, 0.8335, 0.5362], ["Si", 0.4999, 0.3338, 0.537], ["Si", 0.6657, 0.6667, 0.5372], ["Si", 0.8329, 0.9997, 0.5359], ["Si", 0.6664, 0.1676, 0.5367], ["Si", 0.8331, 0.5007, 0.5368], ["Si", 0.9999, 0.8337, 0.5368], ["Si", 0.0, 0.3342, 0.5365], ["C", 0.1667, 0.5, 0.5232], ["C", 0.3333, 0.8333, 0.5232], ["C", 0.1667, 1.0, 0.5232], ["C", 0.3333, 0.3333, 0.5232], ["C", 0.5, 0.6667, 0.5232], ["C", 0.5, 0.1667, 0.5232], ["C", 0.6667, 0.5, 0.5232], ["C", 0.8333, 0.8333, 0.5232], ["C", 0.6667, 1.0, 0.5232], ["C", 0.8333, 0.3333, 0.5232], ["C", 0.0, 0.6667, 0.5232], ["C", 0.0, 0.1667, 0.5232], ["Si", 0.1667, 0.5, 0.4823], ["Si", 0.3333, 0.8333, 0.4823], ["Si", 0.1667, 1.0, 0.4823], ["Si", 0.3333, 0.3333, 0.4823], ["Si", 0.5, 0.6667, 0.4823], ["Si", 0.5, 0.1667, 0.4823], ["Si", 0.6667, 0.5, 0.4823], ["Si", 0.8333, 0.8333, 0.4823], ["Si", 0.6667, 1.0, 0.4823], ["Si", 0.8333, 0.3333, 0.4823], ["Si", 0.0, 0.6667, 0.4823], ["Si", 0.0, 0.1667, 0.4823], ["C", 0.1667, 0.6667, 0.4687], ["C", 0.3333, 0.0, 0.4687], ["C", 0.1667, 0.1667, 0.4687], ["C", 0.3333, 0.5, 0.4687], ["C", 0.5, 0.8333, 0.4687], ["C", 0.5, 0.3333, 0.4687], ["C", 0.6667, 0.6667, 0.4687], ["C", 0.8333, 0.0, 0.4687], ["C", 0.6667, 0.1667, 0.4687], ["C", 0.8333, 0.5, 0.4687], ["C", 0.0, 0.8333, 0.4687], ["C", 0.0, 0.3333, 0.4687], ["Si", 0.1667, 0.6667, 0.428], ["Si", 0.3333, 0.0, 0.428], ["Si", 0.1667, 0.1667, 0.428], ["Si", 0.3333, 0.5, 0.428], ["Si", 0.5, 0.8333, 0.428], ["Si", 0.5, 0.3333, 0.428], ["Si", 0.6667, 0.6667, 0.428], ["Si", 0.8333, 0.0, 0.428], ["Si", 0.6667, 0.1667, 0.428], ["Si", 0.8333, 0.5, 0.428], ["Si", 0.0, 0.8333, 0.428], ["Si", 0.0, 0.3333, 0.428], ["C", 1.0, 0.5, 0.4146], ["C", 0.1667, 0.8333, 0.4146], ["C", 0.0, 0.0, 0.4146], ["C", 0.1667, 0.3333, 0.4146], ["C", 0.3333, 0.6667, 0.4146], ["C", 0.3333, 0.1667, 0.4146], ["C", 0.5, 0.5, 0.4146], ["C", 0.6667, 0.8333, 0.4146], ["C", 0.5, 1.0, 0.4146], ["C", 0.6667, 0.3333, 0.4146], ["C", 0.8333, 0.6667, 0.4146], ["C", 0.8333, 0.1667, 0.4146], ["Si", 1.0, 0.5, 0.3737], ["Si", 0.1667, 0.8333, 0.3737], ["Si", 0.0, 0.0, 0.3737], ["Si", 0.1667, 0.3333, 0.3737], ["Si", 0.3333, 0.6667, 0.3737], ["Si", 0.3333, 0.1667, 0.3737], ["Si", 0.5, 0.5, 0.3737], ["Si", 0.6667, 0.8333, 0.3737], ["Si", 0.5, 1.0, 0.3737], ["Si", 0.6667, 0.3333, 0.3737], ["Si", 0.8333, 0.6667, 0.3737], ["Si", 0.8333, 0.1667, 0.3737], ["C", 0.1667, 0.6667, 0.3601], ["C", 0.3333, 0.0, 0.3601], ["C", 0.1667, 0.1667, 0.3601], ["C", 0.3333, 0.5, 0.3601], ["C", 0.5, 0.8333, 0.3601], ["C", 0.5, 0.3333, 0.3601], ["C", 0.6667, 0.6667, 0.3601], ["C", 0.8333, 0.0, 0.3601], ["C", 0.6667, 0.1667, 0.3601], ["C", 0.8333, 0.5, 0.3601], ["C", 0.0, 0.8333, 0.3601], ["C", 0.0, 0.3333, 0.3601], ["H", 0.1667, 0.6667, 0.3371], ["H", 0.3333, 0.0, 0.3371], ["H", 0.1667, 0.1667, 0.3371], ["H", 0.3333, 0.5, 0.3371], ["H", 0.5, 0.8333, 0.3371], ["H", 0.5, 0.3333, 0.3371], ["H", 0.6667, 0.6667, 0.3371], ["H", 0.8333, 0.0, 0.3371], ["H", 0.6667, 0.1667, 0.3371], ["H", 0.8333, 0.5, 0.3371], ["H", 0.0, 0.8333, 0.3371], ["H", 0.0, 0.3333, 0.3371], ["Si", 0.998, 0.4981, 0.0006], ["Si", 0.1703, 0.8327, 0.999], ["Si", 0.0023, 0.9984, 0.9976], ["Si", 0.1593, 0.3301, 0.9982], ["Si", 0.3285, 0.6599, 0.0007], ["Si", 0.3409, 0.167, 0.9988], ["Si", 0.4981, 0.4984, 1.0], ["Si", 0.6682, 0.8355, 0.9997], ["Si", 0.5035, 0.9989, 0.0012], ["Si", 0.6686, 0.3348, 0.0031], ["Si", 0.8338, 0.6674, 0.9985], ["Si", 0.8348, 0.1676, 0.0024], ["C", 0.1657, 0.6654, 0.0135], ["C", 0.3357, 0.9994, 0.0133], ["C", 0.1697, 0.1666, 0.0108], ["C", 0.3293, 0.4948, 0.0132], ["C", 0.4984, 0.8294, 0.0132], ["C", 0.5002, 0.3335, 0.0144], ["C", 0.667, 0.6673, 0.0126], ["C", 0.8361, 0.9995, 0.0132], ["C", 0.6674, 0.1658, 0.0152], ["C", 0.8345, 0.5025, 0.0138], ["C", 0.0022, 0.8328, 0.0124], ["C", 0.0004, 0.3336, 0.0149], ["Si", 0.1663, 0.6666, 0.0543], ["Si", 0.3334, 1.0, 0.0541], ["Si", 0.1674, 0.1668, 0.0531], ["Si", 0.3321, 0.4985, 0.0541], ["Si", 0.4996, 0.8325, 0.0543], ["Si", 0.4993, 0.3332, 0.0546], ["Si", 0.6671, 0.667, 0.0538], ["Si", 0.8342, 0.9995, 0.0541], ["Si", 0.6666, 0.1664, 0.0552], ["Si", 0.8339, 0.5011, 0.0545], ["Si", 0.0003, 0.8332, 0.0535], ["Si", 0.0007, 0.3337, 0.0548], ["C", 0.1667, 0.5, 0.0677], ["C", 0.3333, 0.8333, 0.0677], ["C", 0.1667, 1.0, 0.0677], ["C", 0.3333, 0.3333, 0.0677], ["C", 0.5, 0.6667, 0.0677], ["C", 0.5, 0.1667, 0.0677], ["C", 0.6667, 0.5, 0.0677], ["C", 0.8333, 0.8333, 0.0677], ["C", 0.6667, 1.0, 0.0677], ["C", 0.8333, 0.3333, 0.0677], ["C", 0.0, 0.6667, 0.0677], ["C", 0.0, 0.1667, 0.0677], ["Si", 0.1667, 0.5, 0.1086], ["Si", 0.3333, 0.8333, 0.1086], ["Si", 0.1667, 1.0, 0.1086], ["Si", 0.3333, 0.3333, 0.1086], ["Si", 0.5, 0.6667, 0.1086], ["Si", 0.5, 0.1667, 0.1086], ["Si", 0.6667, 0.5, 0.1086], ["Si", 0.8333, 0.8333, 0.1086], ["Si", 0.6667, 1.0, 0.1086], ["Si", 0.8333, 0.3333, 0.1086], ["Si", 0.0, 0.6667, 0.1086], ["Si", 0.0, 0.1667, 0.1086], ["C", 0.1667, 0.6667, 0.1222], ["C", 0.3333, 0.0, 0.1222], ["C", 0.1667, 0.1667, 0.1222], ["C", 0.3333, 0.5, 0.1222], ["C", 0.5, 0.8333, 0.1222], ["C", 0.5, 0.3333, 0.1222], ["C", 0.6667, 0.6667, 0.1222], ["C", 0.8333, 0.0, 0.1222], ["C", 0.6667, 0.1667, 0.1222], ["C", 0.8333, 0.5, 0.1222], ["C", 0.0, 0.8333, 0.1222], ["C", 0.0, 0.3333, 0.1222], ["Si", 0.1667, 0.6667, 0.1629], ["Si", 0.3333, 0.0, 0.1629], ["Si", 0.1667, 0.1667, 0.1629], ["Si", 0.3333, 0.5, 0.1629], ["Si", 0.5, 0.8333, 0.1629], ["Si", 0.5, 0.3333, 0.1629], ["Si", 0.6667, 0.6667, 0.1629], ["Si", 0.8333, 0.0, 0.1629], ["Si", 0.6667, 0.1667, 0.1629], ["Si", 0.8333, 0.5, 0.1629], ["Si", 0.0, 0.8333, 0.1629], ["Si", 0.0, 0.3333, 0.1629], ["C", 1.0, 0.5, 0.1763], ["C", 0.1667, 0.8333, 0.1763], ["C", 0.0, 0.0, 0.1763], ["C", 0.1667, 0.3333, 0.1763], ["C", 0.3333, 0.6667, 0.1763], ["C", 0.3333, 0.1667, 0.1763], ["C", 0.5, 0.5, 0.1763], ["C", 0.6667, 0.8333, 0.1763], ["C", 0.5, 1.0, 0.1763], ["C", 0.6667, 0.3333, 0.1763], ["C", 0.8333, 0.6667, 0.1763], ["C", 0.8333, 0.1667, 0.1763], ["Si", 1.0, 0.5, 0.2172], ["Si", 0.1667, 0.8333, 0.2172], ["Si", 0.0, 0.0, 0.2172], ["Si", 0.1667, 0.3333, 0.2172], ["Si", 0.3333, 0.6667, 0.2172], ["Si", 0.3333, 0.1667, 0.2172], ["Si", 0.5, 0.5, 0.2172], ["Si", 0.6667, 0.8333, 0.2172], ["Si", 0.5, 1.0, 0.2172], ["Si", 0.6667, 0.3333, 0.2172], ["Si", 0.8333, 0.6667, 0.2172], ["Si", 0.8333, 0.1667, 0.2172], ["C", 0.1667, 0.6667, 0.2308], ["C", 0.3333, 0.0, 0.2308], ["C", 0.1667, 0.1667, 0.2308], ["C", 0.3333, 0.5, 0.2308], ["C", 0.5, 0.8333, 0.2308], ["C", 0.5, 0.3333, 0.2308], ["C", 0.6667, 0.6667, 0.2308], ["C", 0.8333, 0.0, 0.2308], ["C", 0.6667, 0.1667, 0.2308], ["C", 0.8333, 0.5, 0.2308], ["C", 0.0, 0.8333, 0.2308], ["C", 0.0, 0.3333, 0.2308], ["H", 0.1667, 0.6667, 0.2538], ["H", 0.3333, 0.0, 0.2538], ["H", 0.1667, 0.1667, 0.2538], ["H", 0.3333, 0.5, 0.2538], ["H", 0.5, 0.8333, 0.2538], ["H", 0.5, 0.3333, 0.2538], ["H", 0.6667, 0.6667, 0.2538], ["H", 0.8333, 0.0, 0.2538], ["H", 0.6667, 0.1667, 0.2538], ["H", 0.8333, 0.5, 0.2538], ["H", 0.0, 0.8333, 0.2538], ["H", 0.0, 0.3333, 0.2538], ["Ga", 0.3216, 0.4733, 0.9469], ["Ga", 0.3983, 0.6893, 0.8938], ["O", 0.2944, 0.5735, 0.8191], ["O", 0.3501, 0.1729, 0.7304], ["O", 0.0381, 0.0636, 0.8665], ["N", 0.8649, 0.0518, 0.6756], ["N", 0.5384, 0.9444, 0.8085], ["Si", 0.3537, 0.1746, 0.6958], ["O", 0.9849, 0.058, 0.8114], ["O", 0.4357, 0.733, 0.7705], ["Ga", 0.4713, 0.2968, 0.7573], ["Si", 0.5303, 0.1756, 0.9529], ["O", 0.4293, 0.2918, 0.8856], ["O", 0.355, 0.9943, 0.8926], ["O", 0.9543, 0.2957, 0.7268], ["N", 0.9583, 0.0207, 0.7315], ["N", 0.4855, 0.5383, 0.8557], ["O", 0.3115, 0.6427, 0.965], ["N", 0.6692, 0.3494, 0.6285], ["Si", 0.0134, 0.9294, 0.8031], ["O", 0.355, 0.8921, 0.7211], ["Ga", 0.8105, 0.1679, 0.6962], ["O", 0.2286, 0.712, 0.9021], ["O", 0.9374, 0.8526, 0.7741], ["O", 0.2472, 0.3537, 0.7307], ["O", 0.6925, 0.2043, 0.8742], ["Si", 0.5696, 0.1179, 0.8073], ["O", 0.4921, 0.8722, 0.6744], ["O", 0.7201, 0.907, 0.7675], ["Si", 0.0119, 0.4529, 0.744], ["Ga", 0.964, 0.9719, 0.6932], ["O", 0.8259, 0.6807, 0.6261], ["O", 0.1736, 0.8544, 0.6264], ["O", 0.9652, 0.4773, 0.6266], ["O", 0.7634, 0.8043, 0.8639], ["O", 0.7364, 0.2311, 0.8044], ["Ga", 0.9536, 0.8667, 0.8665], ["O", 0.364, 0.5057, 0.9066], ["N", 0.5236, 0.0156, 0.9635], ["O", 0.9863, 0.4759, 0.9653], ["Si", 0.2195, 0.8426, 0.8826], ["O", 0.6131, 0.4483, 0.7365], ["O", 0.6599, 0.3237, 0.9678], ["O", 0.979, 0.0059, 0.6256], ["O", 0.2537, 0.5021, 0.6829], ["Si", 0.8605, 0.6006, 0.8198], ["N", 0.6737, 0.8719, 0.6286], ["O", 0.4643, 0.615, 0.7207], ["Ga", 0.4984, 0.3261, 0.6444], ["O", 0.9193, 0.5234, 0.7343], ["O", 0.4106, 0.3566, 0.7916], ["O", 0.6679, 0.8582, 0.9642], ["Si", 0.4826, 0.9826, 0.6986], ["O", 0.3766, 0.6889, 0.6278], ["O", 0.1688, 0.3567, 0.626], ["Si", 0.8382, 0.8801, 0.751], ["N", 0.1366, 0.3369, 0.9601], ["Si", 0.0616, 0.1675, 0.8398], ["Ga", 0.7995, 0.5752, 0.75], ["Ga", 0.2092, 0.5797, 0.786], ["O", 0.5013, 0.7982, 0.8652], ["O", 0.1889, 0.0971, 0.6816], ["Ga", 0.4038, 0.8051, 0.8348], ["O", 0.0606, 0.8249, 0.8923], ["O", 0.6764, 0.647, 0.6748], ["O", 0.4891, 0.9789, 0.6246], ["Ga", 0.367, 0.4513, 0.8238], ["O", 0.3327, 0.1687, 0.6268], ["N", 0.1972, 0.5713, 0.7394], ["Si", 0.8316, 0.6799, 0.6616], ["Si", 0.4818, 0.4601, 0.8877], ["O", 0.8076, 0.5592, 0.7875], ["O", 0.4674, 0.8093, 0.9264], ["O", 0.0052, 0.9878, 0.9625], ["O", 0.2393, 0.2533, 0.833], ["N", 0.2408, 0.8161, 0.8467], ["Si", 0.84, 0.0231, 0.6405], ["Ga", 0.1335, 0.9588, 0.6513], ["O", 0.7724, 0.7248, 0.7336], ["Si", 0.826, 0.4103, 0.6493], ["Ga", 0.3049, 0.7822, 0.7515], ["Ga", 0.3533, 0.184, 0.8122], ["O", 0.4792, 0.1563, 0.7823], ["N", 0.4896, 0.4957, 0.9633], ["Ga", 0.6014, 0.5774, 0.7096], ["O", 0.7125, 0.0404, 0.9181], ["N", 0.8343, 0.6701, 0.961], ["Ga", 0.3134, 0.4951, 0.6474], ["O", 0.8437, 0.1596, 0.6237], ["N", 0.9756, 0.8307, 0.6738], ["Si", 0.5123, 0.8564, 0.6407], ["O", 0.5966, 0.2089, 0.9206], ["O", 0.4481, 0.3384, 0.6816], ["N", 0.9869, 0.7897, 0.826], ["O", 0.634, 0.5499, 0.905], ["Si", 0.2934, 0.5149, 0.7171], ["O", 0.4773, 0.1464, 0.8349], ["O", 0.9434, 0.5198, 0.8313], ["O", 0.3794, 0.1662, 0.9635], ["Si", 0.9734, 0.3286, 0.9509], ["Ga", 0.4985, 0.168, 0.8772], ["Si", 0.1644, 0.8213, 0.8158], ["Ga", 0.0692, 0.2113, 0.7335], ["Si", 0.739, 0.1965, 0.9066], ["O", 0.815, 0.2927, 0.6709], ["Ga", 0.285, 0.7751, 0.9417], ["O", 0.429, 0.085, 0.6822], ["O", 0.8456, 0.184, 0.9672], ["O", 0.6368, 0.0748, 0.714], ["Si", 0.607, 0.9383, 0.9433], ["Si", 0.5812, 0.8329, 0.7892], ["O", 0.8476, 0.5416, 0.6699], ["Ga", 0.9153, 0.3491, 0.817], ["O", 0.9025, 0.3131, 0.9185], ["O", 0.0078, 0.2818, 0.8396], ["N", 0.1729, 0.8302, 0.9616], ["O", 0.615, 0.7337, 0.8125], ["Ga", 0.0078, 0.8285, 0.9483], ["O", 0.7227, 0.5753, 0.8379], ["O", 0.4703, 0.4823, 0.6279], ["N", 0.1921, 0.7499, 0.7861], ["Ga", 0.6601, 0.5663, 0.9431], ["O", 0.0194, 0.4137, 0.7795], ["O", 0.1939, 0.9938, 0.8042], ["Si", 0.6481, 0.6759, 0.8435]]}, "structure_after_r2scan": {"lattice_angstrom": [[9.228, 5.328, 0.0], [-9.228, 5.328, 0.0], [0.0, 0.0, 46.376]], "sites_fractional": [["Si", 0.9925, 0.4953, 0.5917], ["Si", 0.167, 0.838, 0.5917], ["Si", 0.9969, 0.0018, 0.5895], ["Si", 0.1643, 0.3371, 0.5912], ["Si", 0.3375, 0.6715, 0.5902], ["Si", 0.3314, 0.1665, 0.5913], ["Si", 0.4952, 0.4992, 0.5915], ["Si", 0.6681, 0.8388, 0.5909], ["Si", 0.4982, 0.0011, 0.5897], ["Si", 0.6672, 0.3376, 0.5916], ["Si", 0.8321, 0.6689, 0.5914], ["Si", 0.8342, 0.168, 0.5889], ["C", 0.1654, 0.6667, 0.5799], ["C", 0.3327, 0.002, 0.577], ["C", 0.1657, 0.169, 0.578], ["C", 0.3328, 0.503, 0.5774], ["C", 0.5005, 0.8354, 0.5764], ["C", 0.4984, 0.3346, 0.578], ["C", 0.6635, 0.6674, 0.5787], ["C", 0.8323, 0.0004, 0.5757], ["C", 0.6661, 0.1691, 0.5776], ["C", 0.8326, 0.5031, 0.5772], ["C", 0.9993, 0.8352, 0.5776], ["C", 0.9993, 0.3351, 0.5766], ["Si", 0.1662, 0.6663, 0.5375], ["Si", 0.3331, 0.0006, 0.5366], ["Si", 0.1665, 0.167, 0.5369], ["Si", 0.3334, 0.5006, 0.5366], ["Si", 0.5002, 0.8333, 0.5362], ["Si", 0.4999, 0.3335, 0.537], ["Si", 0.6658, 0.6665, 0.5372], ["Si", 0.8329, 0.9995, 0.5359], ["Si", 0.6665, 0.1673, 0.5367], ["Si", 0.8331, 0.5004, 0.5368], ["Si", 0.9999, 0.8335, 0.5368], ["Si", 1.0, 0.3338, 0.5364], ["C", 0.1667, 0.5, 0.5232], ["C", 0.3333, 0.8333, 0.5232], ["C", 0.1667, 1.0, 0.5232], ["C", 0.3333, 0.3333, 0.5232], ["C", 0.5, 0.6667, 0.5232], ["C", 0.5, 0.1667, 0.5232], ["C", 0.6667, 0.5, 0.5232], ["C", 0.8333, 0.8333, 0.5232], ["C", 0.6667, 1.0, 0.5232], ["C", 0.8333, 0.3333, 0.5232], ["C", 0.0, 0.6667, 0.5232], ["C", 0.0, 0.1667, 0.5232], ["Si", 0.1667, 0.5, 0.4823], ["Si", 0.3333, 0.8333, 0.4823], ["Si", 0.1667, 1.0, 0.4823], ["Si", 0.3333, 0.3333, 0.4823], ["Si", 0.5, 0.6667, 0.4823], ["Si", 0.5, 0.1667, 0.4823], ["Si", 0.6667, 0.5, 0.4823], ["Si", 0.8333, 0.8333, 0.4823], ["Si", 0.6667, 1.0, 0.4823], ["Si", 0.8333, 0.3333, 0.4823], ["Si", 0.0, 0.6667, 0.4823], ["Si", 0.0, 0.1667, 0.4823], ["C", 0.1667, 0.6667, 0.4687], ["C", 0.3333, 0.0, 0.4687], ["C", 0.1667, 0.1667, 0.4687], ["C", 0.3333, 0.5, 0.4687], ["C", 0.5, 0.8333, 0.4687], ["C", 0.5, 0.3333, 0.4687], ["C", 0.6667, 0.6667, 0.4687], ["C", 0.8333, 0.0, 0.4687], ["C", 0.6667, 0.1667, 0.4687], ["C", 0.8333, 0.5, 0.4687], ["C", 0.0, 0.8333, 0.4687], ["C", 0.0, 0.3333, 0.4687], ["Si", 0.1667, 0.6667, 0.428], ["Si", 0.3333, 0.0, 0.428], ["Si", 0.1667, 0.1667, 0.428], ["Si", 0.3333, 0.5, 0.428], ["Si", 0.5, 0.8333, 0.428], ["Si", 0.5, 0.3333, 0.428], ["Si", 0.6667, 0.6667, 0.428], ["Si", 0.8333, 0.0, 0.428], ["Si", 0.6667, 0.1667, 0.428], ["Si", 0.8333, 0.5, 0.428], ["Si", 0.0, 0.8333, 0.428], ["Si", 0.0, 0.3333, 0.428], ["C", 1.0, 0.5, 0.4146], ["C", 0.1667, 0.8333, 0.4146], ["C", 0.0, 0.0, 0.4146], ["C", 0.1667, 0.3333, 0.4146], ["C", 0.3333, 0.6667, 0.4146], ["C", 0.3333, 0.1667, 0.4146], ["C", 0.5, 0.5, 0.4146], ["C", 0.6667, 0.8333, 0.4146], ["C", 0.5, 1.0, 0.4146], ["C", 0.6667, 0.3333, 0.4146], ["C", 0.8333, 0.6667, 0.4146], ["C", 0.8333, 0.1667, 0.4146], ["Si", 1.0, 0.5, 0.3737], ["Si", 0.1667, 0.8333, 0.3737], ["Si", 0.0, 0.0, 0.3737], ["Si", 0.1667, 0.3333, 0.3737], ["Si", 0.3333, 0.6667, 0.3737], ["Si", 0.3333, 0.1667, 0.3737], ["Si", 0.5, 0.5, 0.3737], ["Si", 0.6667, 0.8333, 0.3737], ["Si", 0.5, 1.0, 0.3737], ["Si", 0.6667, 0.3333, 0.3737], ["Si", 0.8333, 0.6667, 0.3737], ["Si", 0.8333, 0.1667, 0.3737], ["C", 0.1667, 0.6667, 0.3601], ["C", 0.3333, 0.0, 0.3601], ["C", 0.1667, 0.1667, 0.3601], ["C", 0.3333, 0.5, 0.3601], ["C", 0.5, 0.8333, 0.3601], ["C", 0.5, 0.3333, 0.3601], ["C", 0.6667, 0.6667, 0.3601], ["C", 0.8333, 0.0, 0.3601], ["C", 0.6667, 0.1667, 0.3601], ["C", 0.8333, 0.5, 0.3601], ["C", 0.0, 0.8333, 0.3601], ["C", 0.0, 0.3333, 0.3601], ["H", 0.1667, 0.6667, 0.3371], ["H", 0.3333, 0.0, 0.3371], ["H", 0.1667, 0.1667, 0.3371], ["H", 0.3333, 0.5, 0.3371], ["H", 0.5, 0.8333, 0.3371], ["H", 0.5, 0.3333, 0.3371], ["H", 0.6667, 0.6667, 0.3371], ["H", 0.8333, 0.0, 0.3371], ["H", 0.6667, 0.1667, 0.3371], ["H", 0.8333, 0.5, 0.3371], ["H", 0.0, 0.8333, 0.3371], ["H", 0.0, 0.3333, 0.3371], ["Si", 0.9976, 0.4964, 0.0006], ["Si", 0.1703, 0.8311, 0.9988], ["Si", 0.0019, 0.9971, 0.9978], ["Si", 0.1592, 0.3288, 0.9983], ["Si", 0.3287, 0.6586, 0.0006], ["Si", 0.3409, 0.1659, 0.9989], ["Si", 0.4981, 0.4973, 0.0001], ["Si", 0.6679, 0.8347, 0.9998], ["Si", 0.5032, 0.9977, 0.0014], ["Si", 0.6681, 0.3333, 0.003], ["Si", 0.833, 0.6656, 0.9986], ["Si", 0.8347, 0.1667, 0.0025], ["C", 0.1657, 0.6639, 0.0134], ["C", 0.3352, 0.9981, 0.0133], ["C", 0.1697, 0.1655, 0.0108], ["C", 0.3294, 0.4939, 0.0133], ["C", 0.4981, 0.8284, 0.0133], ["C", 0.5003, 0.3326, 0.0145], ["C", 0.6668, 0.6667, 0.0127], ["C", 0.836, 0.9988, 0.0132], ["C", 0.6674, 0.1649, 0.0152], ["C", 0.8343, 0.5009, 0.0138], ["C", 0.002, 0.8314, 0.0125], ["C", 0.0002, 0.3325, 0.015], ["Si", 0.1662, 0.6662, 0.0542], ["Si", 0.3333, 0.9996, 0.0541], ["Si", 0.1675, 0.1667, 0.0532], ["Si", 0.3321, 0.4983, 0.0541], ["Si", 0.4994, 0.8322, 0.0543], ["Si", 0.4993, 0.333, 0.0546], ["Si", 0.6669, 0.6669, 0.0538], ["Si", 0.8342, 0.9994, 0.0541], ["Si", 0.6666, 0.1663, 0.0551], ["Si", 0.8338, 0.5007, 0.0544], ["Si", 0.0003, 0.8328, 0.0535], ["Si", 0.0007, 0.3335, 0.0549], ["C", 0.1667, 0.5, 0.0677], ["C", 0.3333, 0.8333, 0.0677], ["C", 0.1667, 1.0, 0.0677], ["C", 0.3333, 0.3333, 0.0677], ["C", 0.5, 0.6667, 0.0677], ["C", 0.5, 0.1667, 0.0677], ["C", 0.6667, 0.5, 0.0677], ["C", 0.8333, 0.8333, 0.0677], ["C", 0.6667, 1.0, 0.0677], ["C", 0.8333, 0.3333, 0.0677], ["C", 0.0, 0.6667, 0.0677], ["C", 0.0, 0.1667, 0.0677], ["Si", 0.1667, 0.5, 0.1086], ["Si", 0.3333, 0.8333, 0.1086], ["Si", 0.1667, 1.0, 0.1086], ["Si", 0.3333, 0.3333, 0.1086], ["Si", 0.5, 0.6667, 0.1086], ["Si", 0.5, 0.1667, 0.1086], ["Si", 0.6667, 0.5, 0.1086], ["Si", 0.8333, 0.8333, 0.1086], ["Si", 0.6667, 1.0, 0.1086], ["Si", 0.8333, 0.3333, 0.1086], ["Si", 0.0, 0.6667, 0.1086], ["Si", 0.0, 0.1667, 0.1086], ["C", 0.1667, 0.6667, 0.1222], ["C", 0.3333, 0.0, 0.1222], ["C", 0.1667, 0.1667, 0.1222], ["C", 0.3333, 0.5, 0.1222], ["C", 0.5, 0.8333, 0.1222], ["C", 0.5, 0.3333, 0.1222], ["C", 0.6667, 0.6667, 0.1222], ["C", 0.8333, 0.0, 0.1222], ["C", 0.6667, 0.1667, 0.1222], ["C", 0.8333, 0.5, 0.1222], ["C", 0.0, 0.8333, 0.1222], ["C", 0.0, 0.3333, 0.1222], ["Si", 0.1667, 0.6667, 0.1629], ["Si", 0.3333, 0.0, 0.1629], ["Si", 0.1667, 0.1667, 0.1629], ["Si", 0.3333, 0.5, 0.1629], ["Si", 0.5, 0.8333, 0.1629], ["Si", 0.5, 0.3333, 0.1629], ["Si", 0.6667, 0.6667, 0.1629], ["Si", 0.8333, 0.0, 0.1629], ["Si", 0.6667, 0.1667, 0.1629], ["Si", 0.8333, 0.5, 0.1629], ["Si", 0.0, 0.8333, 0.1629], ["Si", 0.0, 0.3333, 0.1629], ["C", 1.0, 0.5, 0.1763], ["C", 0.1667, 0.8333, 0.1763], ["C", 0.0, 0.0, 0.1763], ["C", 0.1667, 0.3333, 0.1763], ["C", 0.3333, 0.6667, 0.1763], ["C", 0.3333, 0.1667, 0.1763], ["C", 0.5, 0.5, 0.1763], ["C", 0.6667, 0.8333, 0.1763], ["C", 0.5, 1.0, 0.1763], ["C", 0.6667, 0.3333, 0.1763], ["C", 0.8333, 0.6667, 0.1763], ["C", 0.8333, 0.1667, 0.1763], ["Si", 1.0, 0.5, 0.2172], ["Si", 0.1667, 0.8333, 0.2172], ["Si", 0.0, 0.0, 0.2172], ["Si", 0.1667, 0.3333, 0.2172], ["Si", 0.3333, 0.6667, 0.2172], ["Si", 0.3333, 0.1667, 0.2172], ["Si", 0.5, 0.5, 0.2172], ["Si", 0.6667, 0.8333, 0.2172], ["Si", 0.5, 1.0, 0.2172], ["Si", 0.6667, 0.3333, 0.2172], ["Si", 0.8333, 0.6667, 0.2172], ["Si", 0.8333, 0.1667, 0.2172], ["C", 0.1667, 0.6667, 0.2308], ["C", 0.3333, 0.0, 0.2308], ["C", 0.1667, 0.1667, 0.2308], ["C", 0.3333, 0.5, 0.2308], ["C", 0.5, 0.8333, 0.2308], ["C", 0.5, 0.3333, 0.2308], ["C", 0.6667, 0.6667, 0.2308], ["C", 0.8333, 0.0, 0.2308], ["C", 0.6667, 0.1667, 0.2308], ["C", 0.8333, 0.5, 0.2308], ["C", 0.0, 0.8333, 0.2308], ["C", 0.0, 0.3333, 0.2308], ["H", 0.1667, 0.6667, 0.2538], ["H", 0.3333, 0.0, 0.2538], ["H", 0.1667, 0.1667, 0.2538], ["H", 0.3333, 0.5, 0.2538], ["H", 0.5, 0.8333, 0.2538], ["H", 0.5, 0.3333, 0.2538], ["H", 0.6667, 0.6667, 0.2538], ["H", 0.8333, 0.0, 0.2538], ["H", 0.6667, 0.1667, 0.2538], ["H", 0.8333, 0.5, 0.2538], ["H", 0.0, 0.8333, 0.2538], ["H", 0.0, 0.3333, 0.2538], ["Ga", 0.3217, 0.4674, 0.947], ["Ga", 0.3992, 0.6805, 0.8946], ["O", 0.3019, 0.5588, 0.8185], ["O", 0.3569, 0.1654, 0.7311], ["O", 0.0396, 0.0475, 0.8647], ["N", 0.8697, 0.0527, 0.6753], ["N", 0.5411, 0.927, 0.8091], ["Si", 0.3573, 0.1672, 0.6967], ["O", 0.9933, 0.0452, 0.8096], ["O", 0.4436, 0.7209, 0.77], ["Ga", 0.4853, 0.2844, 0.7578], ["Si", 0.5297, 0.1732, 0.9528], ["O", 0.4248, 0.2762, 0.8858], ["O", 0.3569, 0.9798, 0.8919], ["O", 0.9518, 0.2881, 0.7262], ["N", 0.9542, 0.0074, 0.7312], ["N", 0.4883, 0.5224, 0.8557], ["O", 0.3106, 0.6385, 0.9649], ["N", 0.6692, 0.3499, 0.6285], ["Si", 0.0204, 0.9152, 0.8018], ["O", 0.3557, 0.8796, 0.7211], ["Ga", 0.8077, 0.1621, 0.6958], ["O", 0.2276, 0.6988, 0.9022], ["O", 0.9475, 0.8401, 0.7725], ["O", 0.2388, 0.3316, 0.7272], ["O", 0.6932, 0.1978, 0.8743], ["Si", 0.5735, 0.1004, 0.8078], ["O", 0.4941, 0.8671, 0.6743], ["O", 0.7283, 0.8935, 0.7689], ["Si", 0.0179, 0.445, 0.7438], ["Ga", 0.9579, 0.962, 0.693], ["O", 0.8294, 0.677, 0.626], ["O", 0.1737, 0.852, 0.6264], ["O", 0.9625, 0.4674, 0.6262], ["O", 0.7663, 0.7883, 0.8639], ["O", 0.7401, 0.2138, 0.8047], ["Ga", 0.9568, 0.851, 0.8649], ["O", 0.3653, 0.4963, 0.9067], ["N", 0.5231, 0.014, 0.9636], ["O", 0.9856, 0.4736, 0.9652], ["Si", 0.2212, 0.8283, 0.8817], ["O", 0.6247, 0.4271, 0.7351], ["O", 0.6586, 0.3223, 0.9676], ["O", 0.9784, 0.0036, 0.6255], ["O", 0.2608, 0.5025, 0.6825], ["Si", 0.8605, 0.5844, 0.8186], ["N", 0.6743, 0.8711, 0.6285], ["O", 0.4676, 0.5846, 0.721], ["Ga", 0.4978, 0.3247, 0.6439], ["O", 0.9355, 0.5269, 0.735], ["O", 0.4197, 0.3432, 0.7912], ["O", 0.6668, 0.8566, 0.9645], ["Si", 0.484, 0.9741, 0.699], ["O", 0.3773, 0.6876, 0.6275], ["O", 0.1682, 0.3556, 0.6259], ["Si", 0.8402, 0.864, 0.7507], ["N", 0.1365, 0.3353, 0.9603], ["Si", 0.0667, 0.1532, 0.8382], ["Ga", 0.8053, 0.5693, 0.7491], ["Ga", 0.2184, 0.5642, 0.7851], ["O", 0.5027, 0.7814, 0.8653], ["O", 0.1961, 0.0946, 0.682], ["Ga", 0.4041, 0.7819, 0.8344], ["O", 0.0639, 0.8124, 0.8908], ["O", 0.679, 0.6323, 0.6745], ["O", 0.4885, 0.9763, 0.6247], ["Ga", 0.3747, 0.4362, 0.8233], ["O", 0.3334, 0.167, 0.6269], ["N", 0.2049, 0.5564, 0.7398], ["Si", 0.8365, 0.674, 0.6613], ["Si", 0.4805, 0.4457, 0.888], ["O", 0.8011, 0.5407, 0.7868], ["O", 0.467, 0.8056, 0.9264], ["O", 0.0053, 0.9859, 0.9627], ["O", 0.2446, 0.2377, 0.8319], ["N", 0.2428, 0.7978, 0.8462], ["Si", 0.841, 0.0213, 0.6402], ["Ga", 0.1374, 0.9574, 0.6516], ["O", 0.7726, 0.7112, 0.7332], ["Si", 0.8247, 0.4043, 0.649], ["Ga", 0.3111, 0.769, 0.7513], ["Ga", 0.3584, 0.1679, 0.8114], ["O", 0.4858, 0.1403, 0.7823], ["N", 0.49, 0.494, 0.9635], ["Ga", 0.5877, 0.5303, 0.7061], ["O", 0.7123, 0.0378, 0.9188], ["N", 0.833, 0.6677, 0.9612], ["Ga", 0.3129, 0.4949, 0.6465], ["O", 0.8447, 0.1581, 0.6236], ["N", 0.9776, 0.8278, 0.6733], ["Si", 0.5133, 0.8544, 0.6405], ["O", 0.5962, 0.2047, 0.9206], ["O", 0.4581, 0.335, 0.6828], ["N", 0.9893, 0.7738, 0.8246], ["O", 0.6316, 0.5333, 0.9055], ["Si", 0.2968, 0.4995, 0.7165], ["O", 0.4798, 0.1305, 0.8349], ["O", 0.9464, 0.5059, 0.8298], ["O", 0.3795, 0.165, 0.9636], ["Si", 0.974, 0.3267, 0.9509], ["Ga", 0.4976, 0.1555, 0.877], ["Si", 0.1675, 0.8031, 0.8152], ["Ga", 0.0603, 0.1976, 0.7331], ["Si", 0.7392, 0.1932, 0.9069], ["O", 0.7998, 0.2818, 0.6709], ["Ga", 0.2803, 0.7667, 0.9415], ["O", 0.4322, 0.0783, 0.6829], ["O", 0.8462, 0.1836, 0.9674], ["O", 0.6373, 0.0652, 0.7149], ["Si", 0.6044, 0.9349, 0.9436], ["Si", 0.5867, 0.8185, 0.7896], ["O", 0.8589, 0.5396, 0.6696], ["Ga", 0.9204, 0.3357, 0.8159], ["O", 0.903, 0.3106, 0.9185], ["O", 0.0153, 0.2695, 0.838], ["N", 0.1722, 0.8268, 0.9613], ["O", 0.6164, 0.7159, 0.8127], ["Ga", 0.0064, 0.8255, 0.949], ["O", 0.7263, 0.5599, 0.8379], ["O", 0.469, 0.4788, 0.6278], ["N", 0.1993, 0.7331, 0.786], ["Ga", 0.6598, 0.557, 0.9435], ["O", 0.0244, 0.3994, 0.7789], ["O", 0.1998, 0.9773, 0.8037], ["Si", 0.6505, 0.6597, 0.8437]]}, "definitions": "The barrier for holes is the channel's valence edge less the insulator's, and that for electrons is the insulator's conduction edge less the channel's. By our own rule, the glass's valence edge passes over one filled level for every 20 anions, which in oxides usually puts it 0.2 to 0.7 eV under the highest, and with nitrogen can put it further. Its conduction edge passes over up to as many empty levels that are spread over fewer than ten atoms.", "run_times": ["r²SCAN and HSE06 on the channel's crystal (8 atoms): 8 s on 16 vCPUs (Intel Xeon).", "melt, quench and vibrations of the glass with PET-MAD, 6 runs (124 atoms): 2,736 to 2,881 s each on 4 vCPUs (AMD EPYC).", "r²SCAN relaxation of the glass in the DFT code, 6 runs (124 atoms): 181 to 473 s each on 16 vCPUs (AMD EPYC, Intel Xeon).", "levels of the glass in the DFT code, once with HSE06 and twice with dielectric-dependent PBE0, 6 runs (124 atoms): 323 to 810 s each on 16 vCPUs (AMD EPYC, Intel Xeon).", "melt and quench of the insulator on the channel with PET-MAD, 10 runs (293 atoms): 698 to 1,502 s each on 16 vCPUs (AMD EPYC, Intel Xeon).", "r²SCAN relaxation of the stack in the DFT code, 10 runs (389 atoms): 133 to 384 s each on 16 vCPUs (AMD EPYC, Intel Xeon)."]}